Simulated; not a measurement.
{"formula": "Zr2Fe3Rh", "space_group": "P6_3/mmc", "property": "optical response and colour of a metal", "method": {"name": "r²SCAN", "program": "dft", "known_error": "In our tests on 21 metals, its reflectance near 633 nm missed the measured one by 4 percentage points in the median, but by 19 to 28 in copper, TiN and AuAl₂, and in an earlier test by 38 in VN."}, "notes": ["The spectrum is that of independent particles, without local fields or spin–orbit coupling. The free electrons' damping isn't calculated, but taken as 0.1 eV. The transitions between bands are smeared by 0.1 eV, and their lifetimes, which would smooth peaks and dips, are left out.", "A reflectance is a flat surface's at normal incidence, and the colour is that of its mirror reflection in daylight. They and ε are means over polarisations. The film is free-standing and has that mean ε, and the sunlight is AM1.5G. The sphere is far smaller than the wavelength, and a value for a range is a mean over photon energy.", "These are the figures of the magnetic order that is given, and can change much with that order. The plasma energy and colour can be far off if the moments are false.", "The lowest plasmon is taken as the first energy at which ε₁ rises through zero with an ε₂ under 2, or under 5 if that zero is sharp. The strongest peak of energy loss can lie far higher. Over 8 eV ε₁ often grazes zero, so the plasmon can be many eV wide, and another zero could have counted. Its energy hasn't been tested against measurement.", "The remaining notes are on the crystal's structure and ground state.", "r²SCAN puts the magnetic metals Cr, Fe and Co too low in energy beside many of their compounds, so one that has been made can seem unstable, most of all where that element is among its competing phases.", "r²SCAN can give a metal moments that are too large, or that the real one lacks, and can choose the wrong order."], "values": {"unscreened_plasma_energy_of_free_electrons_eV": 2.61, "least_unscreened_plasma_energy_over_polarisations_eV": 2.49, "polarisation_of_plasmon_and_onset": "none, as they are those of the mean ε", "lowest_plasmon_eV": 16.18, "interband_onset_eV": null, "reflectance_percent": {"450 nm": 60, "550 nm": 60, "633 nm": 61, "650 nm": 61}, "permittivity_at_633_nm": {"ε1": -1.8, "ε2": 29}, "interband_ε2": {"0.5 eV": 58, "0.75 eV": 66, "1 eV": 56, "1.25 eV": 53, "1.5 eV": 45, "2 eV": 29, "3 eV": 18, "5 eV": 9.1}, "plasmonic_quality_−ε1/ε2_at_633_nm": 0.06, "colour_CIELAB": {"L*": 82, "a*": 1, "b*": 0, "C*": 1}, "sunlight_absorbed_by_an_opaque_piece_percent": 36, "daylight_through_a_10_nm_film_percent": 16, "width_of_hyperbolic_range_eV": 0.0, "absorption_of_a_small_sphere_in_water_um2_per_um3": {"400 to 700 nm": 11, "700 to 1350 nm": 3.1}, "mean_interband_ε2_from_800_to_2500_nm": 56}, "structure": {"cell": {"a": 4.996, "c": 8.451}, "sites": [["Zr", "4f", "1/3", "2/3", 0.064], ["Fe", "6h", 0.8278, 0.6556, 0.25], ["Rh", "2a", 0, 0, 0]], "relaxed_in": "r²SCAN", "starting_structure": "a calculated one from the Alexandria database"}, "ground_state": {"method": "r²SCAN", "program": "dft", "energy_above_hull_meV_per_atom": 71, "magnetic_order": "antiferromagnetic"}, "notes_on_the_results": {"notes": ["The free electrons' plasma energy is 2.61 eV (2.7 across c and 2.5 along c). The mean ε₁ first rises through zero at 0.37 eV, but with an ε₂ of 87 that is too damped to count as a plasmon. The lowest zero that is sharp, or has little loss, is the plasmon at 16.18 eV.", "The mean ε₂ of the transitions between bands is already over 1 at 0.3 eV, the lowest energy that is looked at, so no onset is given. A clear window, in which it stays under 1 just above the plasmon, is looked for only where the plasmon lies under 5 eV.", "At 633 nm, by axis, ε is −4.2 + 26i across c and 3.0 + 35i along c.", "The absorption of a small sphere of it in water has no strong, clear peak between 0.5 and 5 eV, but rises to 58 μm² per μm³ by 5 eV. The sphere's plasmon needs ε₁ near −3.5 and a small ε₂.", "From 1.70 eV to 2.01 eV, ε₁ is negative for one polarisation and positive for another, and that is the widest of several such stretches. But to count as hyperbolic it has to be larger in size than ε₂ in both, and no such range is 0.05 eV wide. Within that stretch it comes nearest at 1.88 eV, where ε is −5.8 + 27i across c and 4.9 + 33i along c."]}, "run_times": {"this_property": ["r²SCAN single point with independent-particle optics (12 atoms, 600 k-points, 207 bands, k·p interpolation between the k-points, spin-polarised): 83 s on 16 vCPUs (AMD EPYC)."]}}